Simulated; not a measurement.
{"formula": "Na2NpGeTe4", "space_group": "P2/m", "property": "electric field gradients and quadrupole couplings", "method": {"name": "r²SCAN+rVV10", "program": "dft", "known_error": "In our tests on 74 crystals, none a known magnet or with a U, 83 quadrupole couplings lay typically 10% from the measured ones, but small ones can be far off, and in four salts with nearly degenerate d orbitals Fe's Mössbauer splittings were mostly 1.6 to 3 times too large."}, "notes": ["The gradients are for atoms at rest. Vzz is the tensor's principal value of largest size. A coupling is the size of eQVzz/h, for the isotope's tabulated quadrupole moment Q (Stone, IAEA, INDC(NDS)-0833, 2021). A site's number counts its element's sites in the structure's order.", "Spin–orbit coupling is left out, which can move the gradients at and beside Np and Te. In our tests it moved some heavy elements' by next to nothing, and Bi's in Bi₂Se₃ by over half.", "The gradients are those of the magnetic state, whose order, uneven filling of the orbitals or slight distortion can give a site a gradient or an asymmetry that the structure's symmetry forbids. Where it makes a site's atoms differ, the largest is given. An NQR line leaves out the hyperfine field of that order, which would split it.", "The remaining notes are on the crystal's structure and ground state.", "A partly filled 5f shell has several states in r²SCAN, and a calculation can end in one that is up to 0.1 eV per atom above the lowest, with another gap and another ranking of the magnetic orders.", "The ground state's moments on neptunium are the spins alone, without the orbital moments that spin–orbit coupling brings. The real moments on neptunium, and their order, may be quite different, or they may vanish.", "r²SCAN+rVV10 can choose the wrong magnetic order, or give one to a crystal that really has none."], "caution": "The crystal's structure or ground state is in some doubt; see the notes after the results.", "structure": {"cell": {"a": 7.641, "b": 4.391, "c": 7.681, "beta": 108.69}, "sites": [["Na", "1a", 0, 0, 0], ["Na", "1e", 0.5, 0.5, 0], ["Np", "1f", 0, 0.5, 0.5], ["Ge", "1g", 0.5, 0, 0.5], ["Te", "2m", 0.249, 0, 0.7311], ["Te", "2n", 0.2591, 0.5, 0.2758]], "relaxed_in": "r²SCAN+rVV10", "starting_structure": "a calculated one from the Alexandria database"}, "values": {"sites": {"Na1": {"Vzz_1e21_V_per_m2": -0.152, "asymmetry": 0.62, "Vzz_axis": "at 62° to its shortest bond (to Te)", "isotope": "23Na", "quadrupole_coupling_size_MHz": 0.382, "highest_NQR_line_MHz": 0.203}, "Na2": {"Vzz_1e21_V_per_m2": -0.084, "asymmetry": 0.42, "Vzz_axis": "at 59° to its shortest bond (to Te)", "isotope": "23Na", "quadrupole_coupling_size_MHz": 0.212, "highest_NQR_line_MHz": 0.109}, "Np": {"Vzz_1e21_V_per_m2": null}, "Ge": {"Vzz_1e21_V_per_m2": 2.35, "asymmetry": 0.31, "isotope": "73Ge", "quadrupole_coupling_size_MHz": 11.1, "highest_NQR_line_MHz": 1.84}, "Te1": {"Vzz_1e21_V_per_m2": 13.5, "asymmetry": 0.08}, "Te2": {"Vzz_1e21_V_per_m2": -13.4, "asymmetry": 0.29}}}, "ground_state": {"method": "r²SCAN+rVV10", "program": "dft", "energy_above_hull_meV_per_atom": 65, "magnetic_order": "antiferromagnetic"}, "notes_on_the_results": {"notes": ["In 10²¹ V/m², Vzz comes out as −9.19 (asymmetry 0.77) at Np. That isn't given as a value, since the f shell may be partly filled, and this calculation can't be relied on for which of its orbitals are filled.", "The remaining notes are on the crystal's structure and ground state.", "In r²SCAN+rVV10, a gap as narrow as this crystal's is often half the real one, or less."]}, "run_times": {"this_property": ["r²SCAN+rVV10 single point with electric field gradients (16 atoms, 72 k-points, spin-polarised): 2.9 min on 16 vCPUs (Intel Xeon)."]}}